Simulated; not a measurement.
{"formula": "CuNiSe4", "space_group": "C2/m", "property": "plasma frequency and Fermi velocity", "method": {"name": "r²SCAN", "program": "The DFT code and BoltzTraP2 26.3.1", "known_error": "In our tests on 28 metals, its plasma frequencies missed the measured ones by 13% in the median and were mostly too high, most of all in the magnets Fe and FeSn, at 1.7 and 2.6 times the measured."}, "notes": ["BoltzTraP2 interpolated the bands from 523 irreducible k-points. The sums over the Fermi surface are at 300 K, without spin–orbit coupling. The plasma frequency is Drude's, unscreened. All electrons are taken to have one mean free path λ, which isn't calculated. Correlations that make electrons heavier are left out."], "values": {"plasma_frequency_eV": 4.57, "rms_fermi_velocity_1e5_m_per_s": 6.26, "resistivity_times_mean_free_path_1e-16_ohm_m2": 15.6, "lowest_plasma_frequency_eV": 3.54, "highest_plasma_frequency_eV": 5.1, "resistivity_times_mean_free_path_along_best_axis_1e-16_ohm_m2": 12.9, "resistivity_times_mean_free_path_along_worst_axis_1e-16_ohm_m2": 24.2}, "structure": {"cell": {"a": 11.412, "b": 3.605, "c": 6.361, "beta": 121.97}, "sites": [["Cu", "2a", 0, 0, 0], ["Ni", "2d", 0, 0.5, 0.5], ["Se", "4i", 0.1182, 0, 0.4384], ["Se", "4i", 0.3566, 0, 0.0576]], "relaxed_in": "r²SCAN", "starting_structure": "a calculated one from the Alexandria database"}, "ground_state": {"method": "r²SCAN", "program": "dft", "energy_above_hull_meV_per_atom": 66, "magnetic_order": "none"}, "notes_on_the_results": {"notes": ["The plasma frequency is 5.10 eV along b, 4.92 at 6° from a and 3.54 at 6° from the normal to the ab plane, with a root mean square of 4.57. On their own k-mesh, these sums have 0.38 states per eV and atom at the Fermi level.", "The resistivity times λ is 12.9 × 10⁻¹⁶ Ω m² along b, 13.7 at 6° from a and 24.2 at 6° from the normal to the ab plane, with a harmonic mean of 15.6.", "The remaining notes are on the crystal's structure and ground state.", "Another structure of this formula, one built by analogy with a form of CuMnSe₄, in space group P2_1/c, lies 65 meV per atom below the crystal."]}, "run_times": {"this_property": ["r²SCAN single point with band energies (6 atoms, 384 k-points, bands at 184 k-points): 30 s on 4 vCPUs (Intel Xeon).", "r²SCAN single point with band energies, 2 runs (6 atoms, 384 k-points): 9 s (bands at 523 k-points) and 12 s (bands at 320 k-points) on 16 vCPUs.", "BoltzTraP2, band interpolation and Boltzmann transport, 2 runs (6 atoms, 4 bands): 6 s (184 irreducible k-points) and 6 s (523 irreducible k-points) on 4 vCPUs (Intel Xeon).", "Together these used 8.4 vCPU-minutes."]}}